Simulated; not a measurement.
{"material": "amorphous Al₀.₆Zr₀.₄O₁.₇ on monolayer MoSe₂", "family": "amorphous insulators on monolayer channels", "design": {"channel": "MoSe2", "host": "Al", "guest": "Zr", "share": 0.4, "nitrogen": 0}, "what": "one periodic stack of amorphous Al₀.₆Zr₀.₄O₁.₇ and monolayer MoSe₂, with two interfaces", "formula": "Al30Mo12Zr20H8O89Se24", "method": "A stack is periodic, with one perfect trigonal prismatic sheet of 12 formula units between the two faces of a film of the insulator. The film was melted and quenched alone by the learned potential PET-MAD, with every mass set to 25 u, and four hydrogens on each face, which extra anions balance (two H₂O in an oxide). Restraints kept it within 21 Å, the anions apart, and each hydrogen on an anion near its face. That potential, with D3's dispersion, laid the sheet on the film and set the stack's height. Then r²SCAN+rVV10 relaxed its atoms for up to about eight steps at Γ, and r²SCAN at one other k-point lined up the sheet and the film's middle by the potentials at their atoms. The insulator's edges are medians over 6 cells of the glass alone, which PET-MAD quenched and r²SCAN relaxed. They are from PBE0 with 1/ε∞ of exact exchange, in one snapshot of PET-MAD's zero-point and 300 K vibrations. The sheet is cut from the 2H crystal, as r²SCAN+rVV10 relaxes that. Its edges are the free sheet's in HSE06, each moved as spin–orbit coupling moves r²SCAN's. The code is our DFT code, but for the crystal, the spin–orbit shifts and the glass's ε∞, which are VASP's.", "check_against_measurements": {"summary": "This method failed its check, against 20 barriers for holes by photoemission on MoS₂ and WS₂ of one or more layers. A change of insulator was 1.31 eV off (root mean square), where 0.5 was allowed and predicting no change gives 1.28. The values were 1.0 eV off, and the worst, one each of TiO₂ and ZnO, 2.5 eV. Three changes of channel on silica were 0.95 eV off, against 0.57. Six conduction edges by internal photoemission were from 0.4 eV too low to 1.4 eV too high. These figures are from before hydrogen was tethered to the anions in the melt. The channel's gap, which the barrier for electrons subtracts, is unchecked, as are the density, the permittivity and the bonds.", "properties": {}}, "caveats": ["The barriers rest on the dipoles of the film's faces, which the potential and the assumed amount of hydrogen set, and the standard errors leave that out. The potential feels no long-range field, and nothing keeps a film unpolarised. So a stack's barriers are for the film's middle, between faces whose own can differ by 2 eV. An insulator that is grown on a sheet may meet it quite differently, and its screening of the sheet's gap isn't included.", "A stack has a gap if r²SCAN gives it over 0.3 eV at its one k-point. The others are averaged in, and the mean is unsound if they are the majority.", "By our own rule, a cell is partly crystallised if its cations' strongest Bragg peak is over half a perfect crystal's. Glassy ones have 0.15 to 0.4 of it, and some lie between.", "The hybrid's gaps of these glasses can miss those of real films by about 2 eV either way. Silica's is 9.9 eV against a measured 8.9 (Afanas'ev and Stesmans, 2000).", "The quick quench leaves defects in some films, such as molecules of water, or silicon with under four anions."], "this_stack": {"electron_barrier_ev": 2.292, "hole_barrier_ev": 2.547, "r2scan_gap_at_one_k_point_ev": 1.957}, "mean_of_all_stacks": {"electron_barrier_ev": 1.943, "hole_barrier_ev": 2.895, "percent_with_a_gap": 100.0}, "partly_crystallised": false, "strongest_bragg_peak_of_the_cations": 0.178, "closest_pair_across_without_hydrogen": {"atoms": "Se–O", "angstrom": 3.0}, "hydrogens_on_no_anion": 0, "oxygens_with_two_or_more_hydrogens": 0, "quench_ps": 13.8, "structure_from_learned_potential": {"lattice_angstrom": [[11.46, 0.0, 0.0], [-5.73, 9.924, 0.0], [0.0, 0.0, 24.144]], "sites_fractional": [["Mo", 0.1854, 0.6902, 0.059], ["Se", 0.852, 0.3566, 0.9912], ["Se", 0.8518, 0.3557, 0.1287], ["Mo", 0.3514, 0.0226, 0.0593], ["Se", 0.0175, 0.6893, 0.9912], ["Se", 0.0198, 0.6895, 0.1286], ["Mo", 0.1849, 0.1899, 0.0582], ["Se", 0.8539, 0.8576, 0.9925], ["Se", 0.8517, 0.8565, 0.1288], ["Mo", 0.3516, 0.5235, 0.0587], ["Se", 0.0172, 0.1892, 0.9903], ["Se", 0.0197, 0.1898, 0.1275], ["Mo", 0.5176, 0.8565, 0.0592], ["Se", 0.1844, 0.5227, 0.9905], ["Se", 0.1853, 0.5239, 0.1276], ["Mo", 0.5175, 0.3552, 0.0592], ["Se", 0.1843, 0.0215, 0.9903], ["Se", 0.1857, 0.0253, 0.1271], ["Mo", 0.6855, 0.6901, 0.0596], ["Se", 0.3526, 0.3569, 0.99], ["Se", 0.3509, 0.356, 0.1266], ["Mo", 0.8522, 0.0231, 0.0597], ["Se", 0.5195, 0.6902, 0.9907], ["Se", 0.5178, 0.6908, 0.1269], ["Mo", 0.6853, 0.1895, 0.0595], ["Se", 0.3527, 0.8573, 0.99], ["Se", 0.3512, 0.8566, 0.1279], ["Mo", 0.8531, 0.5226, 0.0603], ["Se", 0.5182, 0.1886, 0.9909], ["Se", 0.518, 0.1893, 0.1281], ["Mo", 0.0191, 0.8563, 0.0602], ["Se", 0.686, 0.5215, 0.9923], ["Se", 0.6842, 0.5218, 0.1274], ["Mo", 0.0183, 0.3562, 0.0595], ["Se", 0.6843, 0.0221, 0.9907], ["Se", 0.6849, 0.0229, 0.1277], ["Zr", 0.0192, 0.0931, 0.3937], ["O", 0.2115, 0.8583, 0.6464], ["Zr", 0.1832, 0.1857, 0.7189], ["O", 0.4301, 0.0985, 0.4192], ["O", 0.8894, 0.0722, 0.4527], ["Al", 0.361, 0.4226, 0.2715], ["O", 0.7495, 0.8938, 0.8088], ["O", 0.0876, 0.809, 0.44], ["Al", 0.7755, 0.7631, 0.8315], ["Al", 0.872, 0.8731, 0.3074], ["Zr", 0.0548, 0.2945, 0.2927], ["Al", 0.2732, 0.0316, 0.3865], ["Al", 0.3361, 0.6645, 0.7187], ["O", 0.2359, 0.5481, 0.6644], ["O", 0.8709, 0.8806, 0.3832], ["O", 0.9743, 0.7787, 0.3122], ["O", 0.1556, 0.0525, 0.4288], ["O", 0.9595, 0.7852, 0.7066], ["Al", 0.583, 0.6316, 0.676], ["O", 0.5553, 0.4595, 0.5139], ["Al", 0.6865, 0.5093, 0.4672], ["O", 0.6844, 0.0423, 0.6976], ["O", 0.8938, 0.8586, 0.4963], ["O", 0.8599, 0.5659, 0.4673], ["O", 0.3611, 0.5159, 0.4395], ["Al", 0.27, 0.6429, 0.298], ["O", 0.5531, 0.2684, 0.5938], ["O", 0.2242, 0.2622, 0.2536], ["O", 0.9871, 0.4196, 0.2985], ["O", 0.5255, 0.7543, 0.4803], ["O", 0.1701, 0.3377, 0.7472], ["O", 0.8792, 0.0267, 0.631], ["O", 0.4613, 0.1257, 0.6994], ["O", 0.9677, 0.3107, 0.6695], ["O", 0.934, 0.7921, 0.8117], ["Zr", 0.8267, 0.579, 0.7454], ["O", 0.0289, 0.044, 0.3069], ["O", 0.157, 0.2881, 0.3694], ["O", 0.4497, 0.7486, 0.2764], ["O", 0.3873, 0.5715, 0.5509], ["Al", 0.3274, 0.3856, 0.392], ["Zr", 0.8951, 0.7065, 0.4015], ["Al", 0.4123, 0.6967, 0.4202], ["O", 0.657, 0.0247, 0.4243], ["O", 0.9933, 0.0158, 0.7262], ["O", 0.7606, 0.5309, 0.3456], ["Al", 0.6026, 0.7736, 0.3117], ["O", 0.4966, 0.838, 0.8276], ["O", 0.9087, 0.3003, 0.7883], ["O", 0.4995, 0.6971, 0.6341], ["O", 0.2074, 0.0362, 0.768], ["O", 0.7179, 0.7994, 0.6976], ["O", 0.0095, 0.6047, 0.3804], ["Zr", 0.7353, 0.1101, 0.2954], ["Zr", 0.7465, 0.3031, 0.8083], ["O", 0.7433, 0.9349, 0.2977], ["Zr", 0.7227, 0.8522, 0.4522], ["O", 0.5732, 0.0974, 0.789], ["O", 0.551, 0.997, 0.2537], ["O", 0.516, 0.5252, 0.2358], ["Al", 0.1826, 0.2187, 0.5777], ["O", 0.2962, 0.0368, 0.5374], ["O", 0.8933, 0.1738, 0.3558], ["Al", 0.827, 0.1434, 0.6499], ["O", 0.323, 0.7809, 0.5554], ["Al", 0.5026, 0.0046, 0.4469], ["O", 0.1726, 0.3659, 0.5938], ["O", 0.7085, 0.6595, 0.4363], ["O", 0.6765, 0.3608, 0.7348], ["O", 0.8902, 0.191, 0.2451], ["O", 0.7138, 0.7129, 0.2915], ["Zr", 0.5062, 0.7837, 0.5607], ["O", 0.3983, 0.3007, 0.7427], ["Al", 0.0794, 0.4346, 0.6227], ["O", 0.688, 0.1999, 0.8815], ["O", 0.5647, 0.3537, 0.277], ["Zr", 0.095, 0.9298, 0.5037], ["Zr", 0.4515, 0.2357, 0.4966], ["Zr", 0.06, 0.4312, 0.7434], ["O", 0.3696, 0.8349, 0.4397], ["Zr", 0.0263, 0.723, 0.6362], ["O", 0.0564, 0.5563, 0.5893], ["Al", 0.194, 0.7382, 0.4084], ["Al", 0.2013, 0.1091, 0.2788], ["Al", 0.1534, 0.6657, 0.5354], ["O", 0.3816, 0.4842, 0.8555], ["O", 0.2137, 0.6032, 0.7701], ["O", 0.3238, 0.1492, 0.3324], ["O", 0.6825, 0.549, 0.6798], ["Al", 0.6054, 0.1495, 0.576], ["O", 0.4391, 0.435, 0.336], ["Al", 0.8834, 0.9432, 0.5648], ["O", 0.4765, 0.6329, 0.7391], ["O", 0.2467, 0.4858, 0.2764], ["Al", 0.8193, 0.1697, 0.4245], ["O", 0.5658, 0.7627, 0.3811], ["O", 0.0553, 0.0714, 0.5474], ["Zr", 0.5351, 0.2866, 0.3622], ["O", 0.4866, 0.9902, 0.6102], ["O", 0.6485, 0.2085, 0.3344], ["Al", 0.3095, 0.9205, 0.5845], ["O", 0.1286, 0.6047, 0.4688], ["O", 0.5485, 0.1087, 0.5081], ["Al", 0.511, 0.005, 0.6841], ["O", 0.9719, 0.5655, 0.6988], ["O", 0.314, 0.295, 0.5294], ["O", 0.4359, 0.8431, 0.7156], ["O", 0.8477, 0.5009, 0.8147], ["O", 0.1504, 0.6908, 0.2733], ["Zr", 0.9334, 0.5568, 0.2969], ["Zr", 0.413, 0.1368, 0.7822], ["Al", 0.8881, 0.8972, 0.6726], ["O", 0.6232, 0.346, 0.4392], ["O", 0.6709, 0.6069, 0.7926], ["Al", 0.3415, 0.5085, 0.619], ["O", 0.5163, 0.3189, 0.8324], ["Zr", 0.4757, 0.4783, 0.792], ["Al", 0.9613, 0.4992, 0.4428], ["O", 0.2275, 0.1835, 0.6428], ["O", 0.8072, 0.5432, 0.2395], ["O", 0.3781, 0.036, 0.8568], ["O", 0.0975, 0.7819, 0.5516], ["O", 0.8882, 0.3304, 0.4463], ["Al", 0.0355, 0.9048, 0.7625], ["O", 0.7144, 0.7178, 0.8974], ["Zr", 0.5349, 0.0207, 0.8671], ["Al", 0.1492, 0.8405, 0.2914], ["Al", 0.4042, 0.4656, 0.5032], ["O", 0.7612, 0.1881, 0.5961], ["O", 0.7126, 0.8923, 0.5431], ["O", 0.1987, 0.9732, 0.2473], ["O", 0.4469, 0.457, 0.6516], ["O", 0.2746, 0.6534, 0.3703], ["Zr", 0.6289, 0.8735, 0.7502], ["O", 0.2346, 0.8778, 0.3553], ["Zr", 0.5386, 0.3374, 0.6693], ["Al", 0.6742, 0.5413, 0.2788], ["O", 0.3871, 0.2945, 0.4284], ["O", 0.9179, 0.8306, 0.6098], ["H", 0.4793, 0.8447, 0.2628], ["H", 0.4847, 0.0249, 0.2572], ["H", 0.5275, 0.5952, 0.2104], ["H", 0.613, 0.3185, 0.2569], ["H", 0.4013, 0.7782, 0.82], ["H", 0.7166, 0.6406, 0.9115], ["H", 0.3341, 0.5066, 0.882], ["H", 0.5099, 0.3066, 0.872]]}, "structure_after_r2scan": {"lattice_angstrom": [[11.46, 0.0, 0.0], [-5.73, 9.924, 0.0], [0.0, 0.0, 24.144]], "sites_fractional": [["Mo", 0.1899, 0.6972, 0.0569], ["Se", 0.8565, 0.3635, 0.9887], ["Se", 0.857, 0.3629, 0.1271], ["Mo", 0.3558, 0.0301, 0.0572], ["Se", 0.0223, 0.6961, 0.9884], ["Se", 0.0244, 0.6973, 0.1267], ["Mo", 0.1892, 0.1965, 0.0559], ["Se", 0.8571, 0.863, 0.9887], ["Se", 0.8573, 0.8643, 0.1267], ["Mo", 0.3561, 0.53, 0.0574], ["Se", 0.0221, 0.1965, 0.9875], ["Se", 0.0239, 0.1959, 0.1255], ["Mo", 0.5225, 0.8637, 0.0579], ["Se", 0.1895, 0.5296, 0.9884], ["Se", 0.1891, 0.5303, 0.126], ["Mo", 0.5222, 0.3626, 0.0578], ["Se", 0.1891, 0.0288, 0.9876], ["Se", 0.1897, 0.0319, 0.1253], ["Mo", 0.6904, 0.6975, 0.0575], ["Se", 0.3576, 0.3642, 0.9881], ["Se", 0.354, 0.3614, 0.1255], ["Mo", 0.8569, 0.0298, 0.0569], ["Se", 0.5231, 0.6973, 0.9892], ["Se", 0.5232, 0.6977, 0.126], ["Mo", 0.6901, 0.1971, 0.0576], ["Se", 0.3583, 0.8649, 0.9878], ["Se", 0.3553, 0.8636, 0.1264], ["Mo", 0.8579, 0.5296, 0.0582], ["Se", 0.5228, 0.1968, 0.9891], ["Se", 0.5225, 0.1962, 0.1268], ["Mo", 0.0235, 0.8634, 0.0574], ["Se", 0.6906, 0.5284, 0.9904], ["Se", 0.69, 0.5298, 0.126], ["Mo", 0.0225, 0.3626, 0.0573], ["Se", 0.6876, 0.0289, 0.9883], ["Se", 0.6911, 0.0304, 0.126], ["Zr", 0.0187, 0.0914, 0.3945], ["O", 0.2108, 0.857, 0.6477], ["Zr", 0.1843, 0.1851, 0.7191], ["O", 0.4291, 0.0965, 0.4199], ["O", 0.8891, 0.0702, 0.4536], ["Al", 0.361, 0.4231, 0.2711], ["O", 0.7447, 0.8959, 0.8094], ["O", 0.0853, 0.8066, 0.4405], ["Al", 0.7745, 0.7666, 0.8314], ["Al", 0.8718, 0.8712, 0.3084], ["Zr", 0.0566, 0.294, 0.2933], ["Al", 0.2725, 0.0306, 0.3869], ["Al", 0.3327, 0.6617, 0.7199], ["O", 0.2331, 0.5475, 0.6647], ["O", 0.8712, 0.8789, 0.3843], ["O", 0.9725, 0.7763, 0.3131], ["O", 0.1554, 0.0511, 0.4298], ["O", 0.9556, 0.7799, 0.7099], ["Al", 0.5804, 0.6292, 0.6766], ["O", 0.553, 0.4583, 0.5139], ["Al", 0.6854, 0.5076, 0.4679], ["O", 0.68, 0.0404, 0.6978], ["O", 0.8935, 0.8587, 0.498], ["O", 0.8584, 0.5629, 0.4677], ["O", 0.3596, 0.5139, 0.4398], ["Al", 0.2699, 0.6425, 0.2981], ["O", 0.5495, 0.2659, 0.594], ["O", 0.2243, 0.2617, 0.2544], ["O", 0.9833, 0.4149, 0.2998], ["O", 0.5235, 0.7512, 0.4811], ["O", 0.163, 0.3331, 0.7448], ["O", 0.8761, 0.0235, 0.6325], ["O", 0.4559, 0.1232, 0.7007], ["O", 0.9624, 0.3086, 0.6695], ["O", 0.9391, 0.8105, 0.8187], ["Zr", 0.8202, 0.5682, 0.7418], ["O", 0.0287, 0.0427, 0.3083], ["O", 0.1568, 0.2862, 0.3701], ["O", 0.45, 0.7475, 0.2772], ["O", 0.3833, 0.5685, 0.5516], ["Al", 0.3275, 0.3846, 0.3918], ["Zr", 0.8941, 0.7039, 0.4018], ["Al", 0.4114, 0.6951, 0.4206], ["O", 0.6554, 0.0218, 0.4262], ["O", 0.9954, 0.0141, 0.7258], ["O", 0.759, 0.5275, 0.3468], ["Al", 0.6022, 0.7718, 0.3128], ["O", 0.4931, 0.8356, 0.8289], ["O", 0.9038, 0.2942, 0.7882], ["O", 0.4967, 0.6944, 0.6347], ["O", 0.2079, 0.0369, 0.7689], ["O", 0.7152, 0.7967, 0.6985], ["O", 0.0089, 0.6024, 0.3812], ["Zr", 0.7377, 0.1085, 0.295], ["Zr", 0.7436, 0.3004, 0.8084], ["O", 0.7437, 0.9328, 0.2988], ["Zr", 0.7219, 0.8501, 0.4535], ["O", 0.5702, 0.094, 0.7897], ["O", 0.5552, 0.9956, 0.2523], ["O", 0.5166, 0.5245, 0.2352], ["Al", 0.1855, 0.2167, 0.5794], ["O", 0.2935, 0.0344, 0.5381], ["O", 0.8918, 0.1703, 0.3568], ["Al", 0.8233, 0.1407, 0.6504], ["O", 0.3216, 0.78, 0.5561], ["Al", 0.501, 0.0024, 0.4479], ["O", 0.1711, 0.3613, 0.5963], ["O", 0.7091, 0.6586, 0.4374], ["O", 0.6731, 0.3563, 0.7333], ["O", 0.894, 0.1879, 0.2456], ["O", 0.7129, 0.7104, 0.2934], ["Zr", 0.5042, 0.7806, 0.561], ["O", 0.3973, 0.3017, 0.7457], ["Al", 0.0764, 0.4314, 0.6232], ["O", 0.6887, 0.1993, 0.8813], ["O", 0.5627, 0.3521, 0.2776], ["Zr", 0.0943, 0.9288, 0.5045], ["Zr", 0.4499, 0.2343, 0.4965], ["Zr", 0.0549, 0.4283, 0.7438], ["O", 0.3681, 0.8329, 0.4403], ["Zr", 0.026, 0.7222, 0.6373], ["O", 0.0554, 0.5538, 0.5893], ["Al", 0.1926, 0.7365, 0.4087], ["Al", 0.2007, 0.108, 0.2793], ["Al", 0.1523, 0.6643, 0.536], ["O", 0.3713, 0.4735, 0.8535], ["O", 0.2088, 0.6004, 0.7704], ["O", 0.3233, 0.148, 0.3328], ["O", 0.6771, 0.5439, 0.6779], ["Al", 0.6026, 0.1475, 0.5766], ["O", 0.4385, 0.438, 0.3358], ["Al", 0.8825, 0.9411, 0.5664], ["O", 0.4746, 0.6313, 0.7402], ["O", 0.2452, 0.485, 0.2764], ["Al", 0.8176, 0.1664, 0.4253], ["O", 0.5658, 0.7618, 0.3822], ["O", 0.056, 0.0692, 0.5502], ["Zr", 0.5376, 0.2842, 0.3626], ["O", 0.4832, 0.9901, 0.6114], ["O", 0.648, 0.2049, 0.3354], ["Al", 0.3074, 0.9191, 0.5854], ["O", 0.1276, 0.6033, 0.4694], ["O", 0.5456, 0.1063, 0.5087], ["Al", 0.5061, 0.0032, 0.6852], ["O", 0.9712, 0.5615, 0.6974], ["O", 0.3117, 0.2931, 0.529], ["O", 0.4321, 0.8406, 0.7164], ["O", 0.8477, 0.4993, 0.812], ["O", 0.1486, 0.6884, 0.2743], ["Zr", 0.9321, 0.5535, 0.2973], ["Zr", 0.4121, 0.1368, 0.7842], ["Al", 0.8859, 0.8939, 0.6744], ["O", 0.6223, 0.3439, 0.4402], ["O", 0.6784, 0.6115, 0.7889], ["Al", 0.3386, 0.5075, 0.6201], ["O", 0.5291, 0.3233, 0.8329], ["Zr", 0.4838, 0.4808, 0.7938], ["Al", 0.9604, 0.4966, 0.4434], ["O", 0.239, 0.1843, 0.6435], ["O", 0.8054, 0.54, 0.2406], ["O", 0.381, 0.0412, 0.8589], ["O", 0.0959, 0.7801, 0.5527], ["O", 0.8881, 0.3279, 0.4466], ["Al", 0.0355, 0.9045, 0.765], ["O", 0.686, 0.698, 0.8919], ["Zr", 0.5349, 0.02, 0.8688], ["Al", 0.1473, 0.8384, 0.2917], ["Al", 0.4023, 0.4645, 0.5037], ["O", 0.7581, 0.1842, 0.596], ["O", 0.7107, 0.8879, 0.5445], ["O", 0.1942, 0.9706, 0.2476], ["O", 0.4417, 0.4543, 0.6529], ["O", 0.2741, 0.6523, 0.3705], ["Zr", 0.6245, 0.8708, 0.7505], ["O", 0.2325, 0.8761, 0.3559], ["Zr", 0.5298, 0.3321, 0.6687], ["Al", 0.6726, 0.5394, 0.2797], ["O", 0.3864, 0.2929, 0.428], ["O", 0.9168, 0.8279, 0.6118], ["H", 0.4811, 0.843, 0.2622], ["H", 0.4889, 0.0239, 0.2538], ["H", 0.529, 0.5967, 0.2107], ["H", 0.6082, 0.318, 0.2549], ["H", 0.3971, 0.7785, 0.8221], ["H", 0.6941, 0.6227, 0.9046], ["H", 0.3822, 0.5345, 0.8834], ["H", 0.5226, 0.3101, 0.8727]]}, "definitions": "The barrier for holes is the channel's valence edge less the insulator's, and that for electrons is the insulator's conduction edge less the channel's. By our own rule, the glass's valence edge passes over one filled level for every 20 anions, which in oxides usually puts it 0.2 to 0.7 eV under the highest, and with nitrogen can put it further. Its conduction edge passes over up to as many empty levels that are spread over fewer than ten atoms.", "run_times": ["r²SCAN and HSE06 on the channel in our DFT code, 2 runs (3 to 12 atoms): 10 to 58 s each on 16 vCPUs (AMD EPYC).", "melt, quench and vibrations of the glass with PET-MAD, 6 runs (108 atoms): 985 to 3,198 s each on 4 vCPUs (AMD EPYC, Intel Xeon).", "r²SCAN relaxation of the glass in our DFT code, 6 runs (108 atoms): 69 to 282 s each on 16 vCPUs (AMD EPYC, Intel Xeon).", "levels of the glass in our DFT code, once with HSE06 and twice with dielectric-dependent PBE0, 6 runs (108 atoms): 236 to 320 s each on 16 vCPUs (AMD EPYC).", "melt and quench of the film with PET-MAD, 16 runs (147 atoms): 2,376 to 3,524 s each on 4 vCPUs (AMD EPYC).", "relaxation of the sheet on the film with PET-MAD and D3, 16 runs (183 atoms): 466 to 1,079 s each on 4 vCPUs (AMD EPYC).", "r²SCAN+rVV10 relaxation of the stack in our DFT code, 16 runs (183 atoms): 92 to 202 s each on 16 vCPUs (AMD EPYC, Intel Xeon)."]}